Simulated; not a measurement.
{"formula": "C15H22O2", "space_group": "P2_1", "property": "electric field gradients and quadrupole couplings", "method": {"name": "r²SCAN+rVV10", "program": "dft", "known_error": "In our tests on 74 crystals, 83 quadrupole couplings of various elements lay typically 10% from the measured ones, and within 25% four times in five, though small ones can be far off."}, "notes": ["The gradients are for atoms at rest. Vzz is the tensor's principal value of largest size. A coupling is the size of eQVzz/h, for the isotope's tabulated quadrupole moment Q (Stone, IAEA, INDC(NDS)-0833, 2021). A site's number counts its element's sites in the structure's order.", "Our tests had no ²H. Where water or a CH₃, NH₃ or NH₄ group turns, a measured coupling is an average, and can be far smaller.", "The remaining notes are on the crystal's structure and ground state.", "In a crystal of molecules, the gap in r²SCAN+rVV10 was typically 35 to 45% narrower than by G₀W₀ in our tests."], "caution": "Some of these results are doubtful; see the notes after them.", "values": {"sites": {"C1": {"Vzz_1e21_V_per_m2": 5.5, "asymmetry": 0.1}, "C2": {"Vzz_1e21_V_per_m2": -0.31, "asymmetry": 0.9}, "C3": {"Vzz_1e21_V_per_m2": -0.4, "asymmetry": 0.46}, "C4": {"Vzz_1e21_V_per_m2": 0.47, "asymmetry": 0.67}, "C5": {"Vzz_1e21_V_per_m2": 0.13, "asymmetry": 0.39}, "C6": {"Vzz_1e21_V_per_m2": 4.09, "asymmetry": 0.26}, "C7": {"Vzz_1e21_V_per_m2": 4.99, "asymmetry": 0.21}, "C8": {"Vzz_1e21_V_per_m2": -0.29, "asymmetry": 0.94}, "C9": {"Vzz_1e21_V_per_m2": 0.73, "asymmetry": 0.74}, "C10": {"Vzz_1e21_V_per_m2": 2.31, "asymmetry": 0.62}, "C11": {"Vzz_1e21_V_per_m2": -0.67, "asymmetry": 0.4}, "C12": {"Vzz_1e21_V_per_m2": 0.56, "asymmetry": 0.33}, "C13": {"Vzz_1e21_V_per_m2": 0.57, "asymmetry": 0.61}, "C14": {"Vzz_1e21_V_per_m2": 0.52, "asymmetry": 0.25}, "C15": {"Vzz_1e21_V_per_m2": 0.73, "asymmetry": 0.45}, "H1": {"Vzz_1e21_V_per_m2": 2.61, "asymmetry": 0.03, "isotope": "2H", "quadrupole_coupling_size_MHz": 0.181, "highest_NQR_line_MHz": 0.137}, "H2": {"Vzz_1e21_V_per_m2": 2.66, "asymmetry": 0.02, "isotope": "2H", "quadrupole_coupling_size_MHz": 0.184, "highest_NQR_line_MHz": 0.139}, "H3": {"Vzz_1e21_V_per_m2": 2.55, "asymmetry": 0.03, "isotope": "2H", "quadrupole_coupling_size_MHz": 0.176, "highest_NQR_line_MHz": 0.133}, "H4": {"Vzz_1e21_V_per_m2": 2.77, "asymmetry": 0.04, "isotope": "2H", "quadrupole_coupling_size_MHz": 0.192, "highest_NQR_line_MHz": 0.145}, "H5": {"Vzz_1e21_V_per_m2": 2.71, "asymmetry": 0.04, "isotope": "2H", "quadrupole_coupling_size_MHz": 0.187, "highest_NQR_line_MHz": 0.142}, "H6": {"Vzz_1e21_V_per_m2": 2.83, "asymmetry": 0.04, "isotope": "2H", "quadrupole_coupling_size_MHz": 0.195, "highest_NQR_line_MHz": 0.148}, "H7": {"Vzz_1e21_V_per_m2": 2.63, "asymmetry": 0.05, "isotope": "2H", "quadrupole_coupling_size_MHz": 0.182, "highest_NQR_line_MHz": 0.139}, "H8": {"Vzz_1e21_V_per_m2": 2.71, "asymmetry": 0.03, "isotope": "2H", "quadrupole_coupling_size_MHz": 0.187, "highest_NQR_line_MHz": 0.142}, "H9": {"Vzz_1e21_V_per_m2": 2.68, "asymmetry": 0.02, "isotope": "2H", "quadrupole_coupling_size_MHz": 0.185, "highest_NQR_line_MHz": 0.14}, "H10": {"Vzz_1e21_V_per_m2": 2.65, "asymmetry": 0.03, "isotope": "2H", "quadrupole_coupling_size_MHz": 0.183, "highest_NQR_line_MHz": 0.139}, "H11": {"Vzz_1e21_V_per_m2": 2.81, "asymmetry": 0.03, "isotope": "2H", "quadrupole_coupling_size_MHz": 0.194, "highest_NQR_line_MHz": 0.147}, "H12": {"Vzz_1e21_V_per_m2": 2.8, "asymmetry": 0.02, "isotope": "2H", "quadrupole_coupling_size_MHz": 0.194, "highest_NQR_line_MHz": 0.146}, "H13": {"Vzz_1e21_V_per_m2": 2.8, "asymmetry": 0.03, "isotope": "2H", "quadrupole_coupling_size_MHz": 0.194, "highest_NQR_line_MHz": 0.147}, "H14": {"Vzz_1e21_V_per_m2": 2.81, "asymmetry": 0.03, "isotope": "2H", "quadrupole_coupling_size_MHz": 0.194, "highest_NQR_line_MHz": 0.147}, "H15": {"Vzz_1e21_V_per_m2": 2.82, "asymmetry": 0.02, "isotope": "2H", "quadrupole_coupling_size_MHz": 0.195, "highest_NQR_line_MHz": 0.147}, "H16": {"Vzz_1e21_V_per_m2": 2.79, "asymmetry": 0.03, "isotope": "2H", "quadrupole_coupling_size_MHz": 0.193, "highest_NQR_line_MHz": 0.146}, "H17": {"Vzz_1e21_V_per_m2": 2.7, "asymmetry": 0.02, "isotope": "2H", "quadrupole_coupling_size_MHz": 0.187, "highest_NQR_line_MHz": 0.141}, "H18": {"Vzz_1e21_V_per_m2": 2.79, "asymmetry": 0.03, "isotope": "2H", "quadrupole_coupling_size_MHz": 0.193, "highest_NQR_line_MHz": 0.146}, "H19": {"Vzz_1e21_V_per_m2": 2.82, "asymmetry": 0.03, "isotope": "2H", "quadrupole_coupling_size_MHz": 0.195, "highest_NQR_line_MHz": 0.148}, "H20": {"Vzz_1e21_V_per_m2": 2.8, "asymmetry": 0.03, "isotope": "2H", "quadrupole_coupling_size_MHz": 0.194, "highest_NQR_line_MHz": 0.147}, "H21": {"Vzz_1e21_V_per_m2": 2.84, "asymmetry": 0.03, "isotope": "2H", "quadrupole_coupling_size_MHz": 0.196, "highest_NQR_line_MHz": 0.149}, "H22": {"Vzz_1e21_V_per_m2": 2.83, "asymmetry": 0.03, "isotope": "2H", "quadrupole_coupling_size_MHz": 0.195, "highest_NQR_line_MHz": 0.148}, "O1": {"Vzz_1e21_V_per_m2": -17.1, "asymmetry": 0.25, "Vzz_axis": "at 90° to its shortest bond (to C)", "isotope": "17O", "quadrupole_coupling_size_MHz": 10.6, "highest_NQR_line_MHz": 3.13}, "O2": {"Vzz_1e21_V_per_m2": -18.0, "asymmetry": 0.24, "Vzz_axis": "at 90° to its shortest bond (to C)", "isotope": "17O", "quadrupole_coupling_size_MHz": 11.1, "highest_NQR_line_MHz": 3.3}}}, "structure": {"cell": {"a": 8.366, "b": 6.346, "c": 12.389, "beta": 109.18}, "sites": [["C", "2a", 0.0347, 0.0014, 0.4365], ["C", "2a", 0.0445, 0.5701, 0.6868], ["C", "2a", 0.069, 0.1729, 0.1558], ["C", "2a", 0.0798, 0.7978, 0.2083], ["C", "2a", 0.0905, 0.0228, 0.2559], ["C", "2a", 0.1894, 0.7653, 0.1361], ["C", "2a", 0.191, 0.1377, 0.091], ["C", "2a", 0.2188, 0.9503, 0.4575], ["C", "2a", 0.228, 0.5, 0.7493], ["C", "2a", 0.2436, 0.9196, 0.0819], ["C", "2a", 0.2608, 0.0472, 0.3567], ["C", "2a", 0.2697, 0.2788, 0.7174], ["C", "2a", 0.321, 0.2747, 0.3827], ["C", "2a", 0.3541, 0.6557, 0.7291], ["C", "2a", 0.3503, 0.879, 0.0082], ["H", "2a", 0.0507, 0.2632, 0.8454], ["H", "2a", 0.0573, 0.6465, 0.9068], ["H", "2a", 0.046, 0.7429, 0.6781], ["H", "2a", 0.0738, 0.3382, 0.1813], ["H", "2a", 0.1112, 0.6808, 0.2771], ["H", "2a", 0.176, 0.1608, 0.7197], ["H", "2a", 0.2228, 0.6034, 0.1233], ["H", "2a", 0.2267, 0.372, 0.4028], ["H", "2a", 0.2252, 0.7776, 0.4572], ["H", "2a", 0.244, 0.5004, 0.8409], ["H", "2a", 0.2754, 0.2804, 0.6307], ["H", "2a", 0.2992, 0.0019, 0.5418], ["H", "2a", 0.2894, 0.9406, 0.9219], ["H", "2a", 0.3325, 0.8165, 0.7527], ["H", "2a", 0.3436, 0.6553, 0.639], ["H", "2a", 0.3517, 0.3469, 0.3118], ["H", "2a", 0.36, 0.9571, 0.3378], ["H", "2a", 0.3931, 0.2289, 0.7755], ["H", "2a", 0.3733, 0.7108, 0.0033], ["H", "2a", 0.4358, 0.2782, 0.4573], ["H", "2a", 0.4834, 0.6116, 0.7788], ["H", "2a", 0.4725, 0.9587, 0.0409], ["O", "2a", 0.0369, 0.4927, 0.4927], ["O", "2a", 0.2378, 0.2835, 0.0433]], "relaxed_in": "r²SCAN+rVV10", "starting_structure": "a measured one from the Crystallography Open Database"}, "ground_state": {"method": "r²SCAN+rVV10", "program": "dft", "energy_above_hull_meV_per_atom": 118, "magnetic_order": "none"}, "notes_on_the_results": {"notes": ["By Löwdin's projections, O1's p orbital along the axis of Vzz holds 1.84 electrons, and the two across it 1.45 each on average; O2's p orbital along the axis of Vzz holds 1.86 electrons, and the two across it 1.44 each on average. These counts move charge from anions to cations, so they compare only between sites with like neighbours, and to about 0.03 electron. In our tests such counts followed large changes of a gradient, but not always those of about 10%.", "Where the asymmetry is near 1, Vzz's sign and axis say little.", "The remaining notes are on the crystal's structure and ground state.", "Its volume ends 6% smaller than in the measured structure from which it began. The calculation leaves out thermal and zero-point expansion."]}, "run_times": {"this_property": ["r²SCAN+rVV10 single point with electric field gradients (78 atoms, 72 k-points): 28 s on 16 vCPUs (AMD EPYC).", "r²SCAN+rVV10 single point (78 atoms, 72 k-points): 52 s on 16 vCPUs (AMD EPYC).", "Together these used 21 vCPU-minutes."]}}